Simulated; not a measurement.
{"formula": "CuSbS2", "space_group": "Pnma", "property": "band gap", "method": {"name": "HSE06, without phonons or spin–orbit coupling, but for the values that name the coupling", "program": "dft", "known_error": "In our tests on 80 compounds of Cu or Ag, HSE06 missed the measured gap by 0.35 eV on average, and was usually too narrow."}, "notes": ["HSE06's band edges were sought on its k-mesh, at points where the ground state's bands lie at or near their edges, and where its own levels pointed to a narrower gap. So a place that symmetry doesn't fix is usually taken from those bands, and is only rough.", "The change that spin–orbit coupling makes to the gap is from HSE06 made self-consistent with it.", "Coordinates of k are in the reciprocal axes of the conventional cell.", "The remaining notes are on the crystal's structure and ground state.", "A crystal with this formula and space group has been made, but this one began from another, predicted structure, and needn't have the same arrangement of atoms."], "values": {"band_gap_eV": 1.5, "gap_type": "indirect, but nearly direct", "valence_top_at": "near k = (0.18, 0, 0)", "conduction_bottom_at": "Γ", "least_direct_gap_eV": 1.52, "least_direct_gap_at": "Γ", "band_gap_with_spin_orbit_eV": 1.44, "least_direct_gap_with_spin_orbit_eV": 1.45}, "measured": ["Measured: band gap 1.5 eV (approximate).", "Measured: band gap 1.5 eV (direct, p-type).", "Measured: optical gap 1.4 eV (taken as an indirect edge, at an unstated temperature, by diffuse reflectance, on a powder).", "Measured: smallest direct gap 1.45 eV (powder, diffuse reflectance).", "Measured: smallest direct gap 1.41 eV (orthorhombic chalcostibite, powder, UV-VIS-NIR diffuse reflectance)."], "structure": {"cell": {"a": 14.874, "b": 3.859, "c": 6.198}, "sites": [["Cu", "4c", 0.0408, 0.25, 0.0852], ["Sb", "4c", 0.37, 0.25, 0.9823], ["S", "4c", 0.0196, 0.25, 0.7254], ["S", "4c", 0.1822, 0.25, 0.2279]], "relaxed_in": "r²SCAN+rVV10", "starting_structure": "a calculated one from the Alexandria database"}, "ground_state": {"method": "r²SCAN+rVV10", "program": "dft", "energy_above_hull_meV_per_atom": 99, "band_gap_eV": 0.96, "band_gap_with_spin_orbit_eV": 0.92, "magnetic_order": "none"}, "notes_on_the_results": {"notes": ["At their nearest, the two edges' k-points lie 0.08 Å⁻¹ apart.", "The remaining notes are on the crystal's structure and ground state.", "Another structure of this formula, a measured one (COD 9009503) in space group Pnma too but with its atoms arranged differently, lies 97 meV per atom below the crystal."]}, "run_times": {"this_property": ["HSE06 single point with band energies (16 atoms, 64 k-points, bands at 5 k-points): 31 s on 32 vCPUs (AMD EPYC).", "HSE06 single point with band energies (16 atoms, 18 k-points, bands at 2 k-points): 17 s on 16 vCPUs (AMD EPYC).", "HSE06+SOC single point with band energies (16 atoms, 18 k-points, bands at 2 k-points): 67 s on 32 vCPUs (AMD EPYC).", "Together these used 57 vCPU-minutes."]}}